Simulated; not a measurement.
{"formula": "WFe4Ru", "space_group": "F-43m", "property": "Bader charges", "method": {"name": "r²SCAN, with Bader's analysis of the density", "program": "our DFT code", "known_error": "In our tests on over 100 crystals, our DFT code's and VASP's mean charges of an element differed by 0.01 e in the median, and by about 0.3 e at most, in perchlorates, where our DFT code's match a calculation with all the electrons."}, "notes": ["A Bader charge is not an oxidation state: in a salt it's usually smaller, and in an alloy it also counts how the atoms share the space.", "Our own script averages the atoms' charges, and gives any maximum of the density on a bond between two like atoms of a non-metal or metalloid to those atoms.", "Electrons between the atoms, as in an electride, count as an atom's unless the density has a maximum there.", "The values leave out spin–orbit coupling.", "The remaining notes are on the crystal's structure and ground state.", "r²SCAN puts the magnetic metals Cr, Fe and Co too low in energy beside many of their compounds, so one that has been made can seem unstable, most of all where that element is among its competing phases.", "The magnetic orders were compared without spin–orbit coupling, which is strong on Ru, and can change which is lowest.", "r²SCAN can give a metal moments that are too large, or that the real one lacks, and can choose the wrong order."], "values": {"mean_charges_e": {"W": 0.52, "Fe": -0.01, "Ru": -0.47}, "mean_basin_volumes_Å3": {"W": 15.7, "Fe": 10.8, "Ru": 16.4}}, "structure": {"cell": {"a": 6.696}, "sites": [["W", "4a", 0, 0, 0], ["Fe", "16e", 0.625, 0.625, 0.625], ["Ru", "4c", 0.25, 0.25, 0.25]], "relaxed_in": "r²SCAN", "starting_structure": "a calculated one from the Alexandria database"}, "ground_state": {"method": "r²SCAN", "program": "our DFT code", "energy_above_hull_meV_per_atom": 144, "magnetic_order": "ferrimagnetic"}, "run_times": {"this_property": ["Our DFT code, r²SCAN single point with Bader charges (6 atoms, 11×11×11 k-mesh, spin-polarised): 45 s on 4 vCPUs (AMD EPYC)."]}}